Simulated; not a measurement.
{"formula": "Sc2Pd2Ag", "space_group": "P4/mbm", "property": "plasma frequency and Fermi velocity", "method": {"name": "r²SCAN", "program": "The DFT code and BoltzTraP2 26.3.1", "known_error": "In our tests on 28 metals, its plasma frequencies missed the measured ones by 13% in the median and were mostly too high, most of all in the magnets Fe and FeSn, at 1.7 and 2.6 times the measured."}, "notes": ["BoltzTraP2 interpolated the bands from 745 irreducible k-points. The sums over the Fermi surface are at 300 K, without spin–orbit coupling. The plasma frequency is Drude's, unscreened. All electrons are taken to have one mean free path λ, which isn't calculated. Correlations that make electrons heavier are left out."], "structure": {"cell": {"a": 7.425, "c": 3.34}, "sites": [["Sc", "4g", 0.1673, 0.6673, 0], ["Pd", "4h", 0.3673, 0.8673, 0.5], ["Ag", "2b", 0, 0, 0.5]], "relaxed_in": "r²SCAN", "starting_structure": "a calculated one from the Alexandria database"}, "values": {"plasma_frequency_eV": 4.15, "rms_fermi_velocity_1e5_m_per_s": 4.08, "resistivity_times_mean_free_path_1e-16_ohm_m2": 13.5, "lowest_plasma_frequency_eV": 4.05, "highest_plasma_frequency_eV": 4.35, "resistivity_times_mean_free_path_along_best_axis_1e-16_ohm_m2": 12.6, "resistivity_times_mean_free_path_along_worst_axis_1e-16_ohm_m2": 14.1}, "ground_state": {"method": "r²SCAN", "program": "dft", "energy_above_hull_meV_per_atom": 29, "magnetic_order": "none"}, "notes_on_the_results": {"notes": ["The plasma frequency is 4.05 eV in the ab plane and 4.35 along c, with a root mean square of 4.15. On their own k-mesh, these sums have 0.73 states per eV and atom at the Fermi level.", "The resistivity times λ is 14.1 × 10⁻¹⁶ Ω m² in the ab plane and 12.6 along c, with a harmonic mean of 13.5."]}, "run_times": {"this_property": ["r²SCAN single point with band energies (10 atoms, 252 k-points, bands at 54 k-points): 18 s on 4 vCPUs (AMD EPYC).", "r²SCAN single point with band energies, 6 runs (10 atoms, 252 k-points): from 11 s (bands at 126 k-points) to 17 s (bands at 320 k-points) on 16 vCPUs, summing to 80 s.", "BoltzTraP2, band interpolation and Boltzmann transport, 4 runs (10 atoms, 8 bands): from 5 s (54 irreducible k-points) to 10 s (745 irreducible k-points) on 4 vCPUs (AMD EPYC), summing to 30 s.", "Together these used 25 vCPU-minutes."]}}